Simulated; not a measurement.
{"step": "SiH2CH3* → CH3* + SiH2*", "face": "hexagonal MoSi₂(10-11)", "about": "Part of a network of reactions for the thermal atomic layer deposition of MoSi2 on itself. The slab was cut from the crystal at rev-vdW-DF2's lattice (a = 4.612, c = 6.600 Å), and is 6.8 Å thick, with its lowest 45% of atoms held and Si outermost. In rev-vdW-DF2 it had the lowest surface energy, by only 0.7%, of 24 endings of 6 low-index faces that aren't polar, each in its smallest cell, at chemical potentials midway between those of the film's equilibria with its two neighbouring solids. In rev-vdW-DF2's tests of this slab with Cl, CO and an adatom, a finer k-mesh than the energies' moved an energy of adsorption by up to 0.02 eV (1.5%), a wider cell (where the site was the same) by 0.02 eV (1.3%), and more held layers by 0.03 eV (2.0%), where the percentages are of those energies' mean size. The solid MoSi2 of a cycle's reactions is the usual form, against which this one's static energy is +0.028 eV an atom in rev-vdW-DF2. The film is taken to be this form of the crystal, though it may grow in another, or be amorphous.", "method": "Plane-wave PAW DFT in our DFT code. rev-vdW-DF2 made the structures and vibrations, from starts that learned potentials proposed, and r²SCAN+rVV10, optB88-vdW and RPBE are single points on those structures. optB88-vdW is close kin to rev-vdW-DF2, so their agreement shows little, and RPBE has no dispersion, so it binds large fragments too weakly. A star marks what is adsorbed. Each fragment is alone in its cell on a clean face, where a film that grows is crowded and rough. Energies are electronic, with no zero-point energy unless they say so. The slab is Mo18Si42, with its lowest 27 atoms held, in a cell of 1.07 nm² by 22.5 Å, with a dipole correction. Its k-mesh is 2×2 shifted for structures and 3×3 for energies, which are extrapolated from a Gaussian smearing of 0.2 eV. Each energy had a search for lower electronic states. rev-vdW-DF2's also tested for a magnet, and the other methods have spin only where it found one. Wavenumbers are with the slab held still, so by the reduced mass the stretch of a bond to one of its atoms is too low, by up to about half where that atom is much the lighter. Reactants and products are each at their lowest found, and apart, from runs that aren't among those timed here. Atoms count as bonded within 1.22 times the sum of their covalent radii plus 0.1 Å, and hollows of different stacking aren't told apart.", "search": "The learned potential PET-MAD began 18 scans and 40 guesses with the bonds half made, and refined the lowest, which it also tried at 24 other places. Another learned potential climbed from 32 copies of the lowest tops. A second search began from a low pose of SiH2CH3* that DFT had relaxed, and DFT also tried pulling that apart. DFT tried 2 of the lowest paths, and a lower one may exist. Moves between sites and conformers are taken to be faster than the step. One calculator jumped between all these structures, which is the likely cause of any warning on its trajectory's energy.", "known_errors": ["Against 15 barriers of small molecules on Ru, Rh, Ir and NiAl, derived from measurements (three are those of functionals that match molecular beams, one of them RPBE), the mean absolute error was 0.41 eV (46% of the mean size) in rev-vdW-DF2, 0.50 (55%) in r²SCAN+rVV10, 0.35 (39%) in optB88-vdW and 0.16 (18%) in RPBE. On average rev-vdW-DF2 put the 7 from the gas 0.56 eV (77%) too low, the 5 splittings on the surface 0.29 eV (31%) too low and the 3 recombinations 0.28 eV (22%) too high. In rev-vdW-DF2, 29 differences between them of over 0.2 eV (0.87 on average) were 58% off, and 86% had the right sign. So rev-vdW-DF2 missed our pass mark (0.2 eV and 25%, with differences under 50% off and 85% right in sign). RPBE met it. Trends between faces are barely tested. No measured case had a halogen, a precursor or a large ligand, or was on Mo or a silicide.", "A random 162 steps were searched again on PET-MAD alone, about three times as hard and from another seed. In rev-vdW-DF2 its top was over 0.1 eV lower (about 14% of a typical barrier) in 24, and that much higher in 11. Only 10 of the lower ones were converged saddles that lead to the products, and those were at most 0.5 eV lower.", "As a test of the program alone, VASP made r²SCAN+rVV10 single points on the same structures for 1099 steps of smaller fragments without spin. Its barriers differed from our DFT code's by a mean 0.004 eV (0.6% of their mean size), and by at most 0.03."], "outcome": "The top is a saddle that was converged on DFT's forces, with a negative curvature along its mode. DFT relaxations from its two sides gave the structures before and after it. Those could stop at 0.05 eV/Å, so either may be a shelf and no true minimum.", "top_above_the_reactants_eV": {"rev-vdW-DF2": 0.82, "r²SCAN+rVV10": 0.89, "optB88-vdW": 0.87, "RPBE": 0.9, "range": "0.08 eV, 9% of their mean size (0.07 eV without RPBE)"}, "reaction_energy_eV": {"rev-vdW-DF2": -0.17, "r²SCAN+rVV10": -0.2, "optB88-vdW": -0.04, "RPBE": -0.12, "range": "0.16 eV, 121% of their mean size (0.16 eV without RPBE)", "signs": "agree"}, "rates": {"about": "By transition-state theory, at kT/h over the highest in free energy of the top and the two sides, with no tunnelling, diffusion or count of equivalent paths. Where two fragments meet, a constant is per site, and is to be multiplied by both coverages. The adsorbate's atoms vibrate harmonically on a rigid slab, with imaginary modes and those under 50 cm⁻¹ raised to that, which understates the entropy of what is loosely bound.", "°C": [200, 300, 400], "forward": {"rev-vdW-DF2_zero_point_change_to_the_top_eV": -0.01, "rev-vdW-DF2_prefactor_over_the_top_at_300_°C_per_s": "1.7e+12", "log10_rate_constant_per_s": {"rev-vdW-DF2": [3.7, 5.2, 6.2], "r²SCAN+rVV10": [2.9, 4.5, 5.7], "optB88-vdW": [3.1, 4.7, 5.8], "RPBE": [2.8, 4.5, 5.6], "range": [0.9, 0.7, 0.6], "range_without_RPBE": [0.8, 0.7, 0.5]}}, "backward": {"rev-vdW-DF2_zero_point_change_to_the_top_eV": 0.04, "rev-vdW-DF2_prefactor_over_the_top_at_300_°C_per_s": "3.2e+12", "log10_rate_constant_per_s": {"rev-vdW-DF2": [1.6, 3.5, 4.8], "r²SCAN+rVV10": [0.5, 2.6, 4.0], "optB88-vdW": [2.4, 4.2, 5.4], "RPBE": [1.3, 3.2, 4.6], "range": [1.9, 1.6, 1.4], "range_without_RPBE": [1.9, 1.6, 1.4]}}}, "in_rev-vdW-DF2": {"apart": {"SiH2CH3*": "Si to 1 Mo and 1 Si; H to 1 Mo", "CH3*": "C to 1 Si", "SiH2*": "Si to 2 Mo and 2 Si; H to 1 Mo"}, "along_the_path": {"before": {"eV_against_the_top_on_the_structures_mesh": -0.31, "parting_C1–Si5_Å": 1.91, "bonded": "Si to 1 Mo"}, "top": {"eV_against_the_top_on_the_structures_mesh": 0.0, "parting_C1–Si5_Å": 2.12, "bonded": "C to 1 Si; Si to 1 Mo and 1 Si"}, "after": {"eV_against_the_top_on_the_structures_mesh": -0.94, "parting_C1–Si5_Å": 3.4, "bonded": "C to 1 Si; Si to 1 Mo and 1 Si"}}, "at_the_top": {"bonds_to_the_slab_Å": {"C1–Si(s)": [2.3], "Si5–Mo(s)": [2.54], "Si5–Si(s)": [2.56]}, "own_bonds_Å": {"C1–H2": 1.1, "C1–H3": 1.1, "C1–H4": 1.1, "C1–Si5": 2.12, "Si5–H6": 1.5, "Si5–H7": 1.5}, "bader_charge_e": -0.19, "bader_charges_e": {"C1": -0.71, "H2": 0.06, "H3": 0.05, "H4": 0.04, "Si5": 1.67, "H6": -0.66, "H7": -0.64}, "work_function_eV": {"clean": 5.07, "with_it": 4.74}, "d_band_centre_of_the_bonded_atoms_when_clean_eV": -0.1, "largest_move_of_a_slab_atom_Å": 0.1, "wavenumbers_cm-1": "194i 86 147 163 194 308 372 476 614 675 764 786 900 1195 1361 1380 2084 2093 2918 2968 3032", "structure_Å": "C1 0.00 0.00 1.75; H2 -0.27 -0.47 2.71; H3 0.98 -0.45 1.53; H4 0.13 1.08 1.87; Si5 -2.04 -0.28 1.22; H6 -2.14 -1.70 1.71; H7 -2.50 0.61 2.33; Si(s) -0.16 -0.35 -0.52; Mo(s) -2.60 0.32 -1.18"}}, "run_times": ["a search for a fragment's poses with the learned potential PET-MAD (67 atoms): 217 s on 16 vCPUs (Intel Xeon).", "a search for a step's saddles with the learned potential PET-MAD, 2 runs (67 atoms): 600 to 1,282 s each on 16 vCPUs (AMD EPYC, Intel Xeon).", "rev-vdW-DF2 search for a saddle and its ends in our DFT code, with the learned potential PET-MAD choosing the steps, 3 runs (67 atoms): 398 to 1,720 s each on 16 vCPUs (AMD EPYC, Intel Xeon).", "rev-vdW-DF2 relaxation of a slab in our DFT code (60 atoms): 35 s on 16 vCPUs (Intel Xeon).", "rev-vdW-DF2 single point on a slab in our DFT code, with a search for lower electronic states, 3 runs (60 to 67 atoms): 17 to 202 s each on 16 vCPUs (AMD EPYC).", "r²SCAN+rVV10 single point on a slab in our DFT code, with a search for lower electronic states, 2 runs (60 to 67 atoms): 61 to 285 s each on 16 vCPUs (AMD EPYC, Intel Xeon).", "optB88-vdW single point on a slab in our DFT code, with a search for lower electronic states, 2 runs (60 to 67 atoms): 30 to 101 s each on 16 vCPUs (Intel Xeon).", "RPBE single point on a slab in our DFT code, with a search for lower electronic states, 2 runs (60 to 67 atoms): 34 to 62 s each on 16 vCPUs (Intel Xeon).", "searches for saddles and their ends with a learned potential, and not DFT (67 atoms): 21 s on one shared H100.", "rev-vdW-DF2 force constants of an adsorbate by finite differences in our DFT code, 2 runs (67 atoms): 107 to 389 s each on 16 vCPUs (AMD EPYC, Intel Xeon)."]}